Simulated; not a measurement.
{"subject": "Diffusion of one Bi adatom on Ru(0001)", "series": ["Adatoms on Ru(0001), in which the adatom changes", "Bi adatoms on metals' close-packed faces, in which the substrate's metal changes"], "substrate": "The cell has Ru₆₄ and one adatom, in 10.79 × 10.79 Å at 60°, and is 21.9 Å high. It was cut from the hcp crystal (a = 2.697 Å in r²SCAN+rVV10, and r²SCAN+rVV10's c/a of 1.577), with close-packed rows along x, and its lowest 32 atoms are held. The clean slab was relaxed in each semilocal method, also from one random shake, which found nothing lower by over 0.02 eV. No other reconstruction was tried, whatever the real face does.", "method": {"r²SCAN+rVV10": "Plane-wave PAW in the DFT code, with a cutoff of 450 eV (the middle of a smooth one), 3 × 3 k-points centred on Γ, Gaussian smearing of 0.15 eV extrapolated to zero, and a dipole correction. Sites and saddles were run without spin, unless a test of each found a lower magnetic state. Each site and saddle is converged to 0.03 eV/Å on DFT's own forces, and each saddle's DFT curvature along its path is negative or nearly zero, unless a doubt says otherwise. Forces had an SCF tolerance of 1e-6 eV an atom, which is looser than the default. Each energy had the default, and the program's search for lower electronic states.", "PBEsol": "Converged in the same way at its own lattice constant (-0.2%), with a cutoff of 420 eV. Its points began at r²SCAN+rVV10's, and it had no search of its own for other sites or paths.", "RPBE": "Converged in the same way at its own lattice constant (+1.4%), with a cutoff of 420 eV. Its points began at r²SCAN+rVV10's, and it had no search of its own for other sites or paths.", "search": "The learned potential PET-MAD-S v1.6.0, corrected to this case's 14 r²SCAN+rVV10 points, proposed the structures. From 6 unlike places it found 2 sites and traced 2 paths between sites, and 4 exchanges with one surface atom, of which DFT followed the lowest if it came within about 0.6 eV of the hops. Every energy here is DFT's, but which sites a saddle joins, and the stability of each point in other directions, rest on that corrected potential. An exchange that DFT didn't follow can still end far below the adatom's lowest site.", "left_out": "The energies have no zero-point or thermal part, and no spin–orbit coupling. The cell is neutral, and the surface has no defects but those named."}, "known_errors": ["Against 87 measured barriers on flat faces, mostly of metals, r²SCAN+rVV10's median error is 26% (0.08 eV), more often too high than too low, which misses our mark of 20%. Between cases that share an adatom or a substrate and differ by over 0.1 eV, it has the right order in 169 of 186 pairs, with a mean error of 47% of the mean difference. The measurements have errors too, and those of different laboratories sometimes differ severalfold. On the 67 that all three have, the median errors are 25% in r²SCAN+rVV10, 26% in PBEsol and 19% in RPBE.", "Against 26 measured adsorption energies of metal atoms, nearly all on metals, r²SCAN+rVV10's median error is 26% (0.53 eV; always guessing the measured median gives 15%), and it binds too strongly in 21. That misses our mark of 10%.", "A harder search from other starts, begun on another potential, was made for 24 random cases of this sort. It changed none of 31 barriers by over 0.03 eV, and 2 more had a value in only one of the searches. Rearranged structures are only met by chance, and it met one over 0.1 eV below the usual search's lowest in 1 of those cases. In one its lowest site was 1.6 eV (20%) higher.", "In 15 random cases on flat metals, two more layers with a finer k-mesh and more vacuum changed barriers by a mean of 0.01 eV (2% of their mean size) and at most 0.03 eV, and adsorption energies by a mean of 0.04 eV (1% or less of their mean size) and at most 0.14 eV. In 1 case the larger cell gave no barrier. In one more the two cells' lowest sites were unlike structures, 2.8 eV apart.", "In 11 random cases on flat metals, a wider cell changed barriers by a mean of 0.01 eV (3% of their mean size) and at most 0.07 eV, and adsorption energies by a mean of 0.04 eV (1% of their mean size) and at most 0.11 eV. In one more the two cells' lowest sites were unlike structures, 1.1 eV apart."], "meanings": "An adsorption energy is from the clean slab and the free atom, and is negative where the atom binds. A barrier for hopping is the highest saddle on the lowest route that was found from the adatom's lowest site to a copy of it, less that site's energy. A structure counts as rearranged, and not as a site, if an atom of the slab has left its place, or if the adatom lies over 2 Å below where it would touch the slab from above (by covalent radii).", "energies_eV": {"barrier for hopping, in the easiest direction": {"r²SCAN+rVV10": 0.122, "PBEsol": 0.109, "RPBE": 0.096}, "adsorption energy": {"r²SCAN+rVV10": -4.301, "PBEsol": -4.575, "RPBE": -3.604}}, "agreement_between_methods": ["The barrier for hopping spans 0.026 eV among these 3 methods, or 24% of their mean size.", "The adsorption energy spans 0.971 eV among these 3 methods, or 23% of their mean size.", "They agree on the sign of each energy that more than one of them gives."], "rates_per_second": {"about": "At 25, 100, 250 and 400 °C, for crossing one copy of that saddle from the site that its barrier counts from, by transition-state theory with no tunnelling or recrossing. Every method takes r²SCAN+rVV10's prefactors, which treat the adatom alone, on a held slab, as a quantum harmonic oscillator. The prefactors haven't been checked against measurements, and an error of 0.1 eV in a barrier changes a rate 49-fold at 25 °C and 5.6-fold at 400 °C.", "hopping, in the easiest direction": {"prefactor": "1.1e12, 1.1e12, 1.1e12, 1.1e12 (from vibrations of 1.5, 1.5 and 3.8 THz at the site, and 2.0 and 3.9 THz across the saddle)", "note": "The barrier is under 3 kT from 100 °C in RPBE, and from 250 °C in r²SCAN+rVV10 and PBEsol. The motion is then no longer by separate hops, and the rate is only a scale.", "r²SCAN+rVV10": "9.8e9, 2.5e10, 7.5e10, 1.4e11", "PBEsol": "1.6e10, 3.8e10, 1.0e11, 1.7e11", "RPBE": "2.7e10, 5.7e10, 1.3e11, 2.2e11", "fastest_over_slowest": "2.8, 2.2, 1.8, 1.6"}}, "routes_in_r²SCAN+rVV10": {"barrier for hopping, in the easiest direction": "Routes of this height span the whole plane. On the corrected potential one of them has 2 moves, of 1.6 and 1.6 Å, and advances by (2.7, 0.0) Å."}, "sites_and_saddles_in_r²SCAN+rVV10": {"lowest site": {"place": "an hcp hollow (above an atom of the second layer)", "nearest_neighbours_A": "3 Ru at 2.73", "height_over_the_clean_slab's_outermost_atom_A": 2.21, "most_displaced_atom_of_the_slab": "Ru, by 0.08 Å", "adatom's_Bader_charge_e": 0.24, "adatom's_Hirshfeld_moment_muB": 0.0, "change_in_the_work_function_eV": -0.3, "atoms_around_the_adatom_A": "Bi 0.00 0.00 0.00; Ru 1.42 -0.82 -2.18; Ru -1.42 -0.82 -2.18; Ru 0.00 1.64 -2.18; Ru 0.00 -3.12 -2.21; Ru -2.70 1.56 -2.21; Ru 2.71 1.56 -2.21"}, "saddle of the hop": {"energy_over_the_lowest_site_eV": 0.122, "place": "a bridge", "nearest_neighbours_A": "2 Ru at 2.66, 1 Ru at 3.18", "height_over_the_clean_slab's_outermost_atom_A": 2.25, "most_displaced_atom_of_the_slab": "Ru, by 0.06 Å", "adatom's_Bader_charge_e": 0.23, "adatom's_Hirshfeld_moment_muB": 0.0, "change_in_the_work_function_eV": -0.32, "adatom's_rough_share_of_the_motion_along_the_path": 0.97, "atoms_around_the_adatom_A": "Bi 0.00 0.00 0.00; Ru -1.41 0.02 -2.26; Ru 1.41 0.02 -2.26; Ru 0.00 -2.27 -2.22; Ru 0.00 2.38 -2.22; Ru -2.70 -2.30 -2.25; Ru 2.70 -2.30 -2.25"}, "other site 1": {"energy_over_the_lowest_site_eV": 0.03, "place": "an fcc hollow (above no atom of the second layer)", "nearest_neighbours_A": "3 Ru at 2.74", "height_over_the_clean_slab's_outermost_atom_A": 2.26, "most_displaced_atom_of_the_slab": "Ru, by 0.02 Å", "adatom's_Bader_charge_e": 0.24, "adatom's_Hirshfeld_moment_muB": 0.0, "change_in_the_work_function_eV": -0.29, "atoms_around_the_adatom_A": "Bi 0.00 0.00 0.00; Ru -1.36 0.79 -2.24; Ru 0.00 -1.57 -2.24; Ru 1.36 0.79 -2.24; Ru -2.70 -1.56 -2.25; Ru 0.00 3.12 -2.25; Ru 2.70 -1.56 -2.25"}}, "clean_surface": {"work_function_eV": {"r²SCAN+rVV10": 5.15, "PBEsol": 5.18, "RPBE": 4.85}, "top_layer's_d_band_centre_from_the_Fermi_level_eV": {"r²SCAN+rVV10": {"Ru": -1.57}}}, "free_atom": {"moment_muB": {"r²SCAN+rVV10": 3.0, "PBEsol": 3.0, "RPBE": 3.0}}, "run_times": ["r²SCAN+rVV10 relaxation of a bulk metal in the DFT code (2 atoms): 12 s on 8 vCPUs (AMD EPYC).", "r²SCAN+rVV10 relaxation of a clean slab (64 atoms): 898 s on 16 vCPUs (AMD EPYC).", "search for sites and paths on the learned potential PET-MAD-S v1.6.0 (65 atoms): 135 s on 8 vCPUs (AMD EPYC).", "r²SCAN+rVV10 single points that steer the search in the DFT code, 2 runs (65 atoms): 53 to 236 s each on 16 vCPUs (AMD EPYC 9755, Intel Xeon 6975P-C).", "search for sites and paths on the learned potential PET-MAD-S v1.6.0, corrected to the DFT points so far, 2 runs (65 atoms): 161 to 338 s each on 8 vCPUs (AMD EPYC).", "r²SCAN+rVV10 points that settle a minimum, and its search for lower states, in the DFT code, 2 runs (65 atoms): 816 to 1,607 s each on 16 vCPUs (AMD EPYC, Intel Xeon).", "r²SCAN+rVV10 points that settle a saddle, and its search for lower states, in the DFT code (65 atoms): 1,338 s on 16 vCPUs (Intel Xeon).", "r²SCAN+rVV10 single point of a clean slab, with the search for lower states, in the DFT code (64 atoms): 752 s on 16 vCPUs (AMD EPYC).", "r²SCAN+rVV10 states of a free atom in the DFT code (1 atoms): 44 s on 8 vCPUs (AMD EPYC).", "r²SCAN+rVV10 single points for the adatom's vibrations in the DFT code, 2 runs (65 atoms): 315 to 365 s each on 16 vCPUs (AMD EPYC 9755, Intel Xeon 6975P-C).", "PBEsol relaxation of a bulk metal in the DFT code (2 atoms): 8 s on 8 vCPUs (AMD EPYC).", "PBEsol relaxation of a clean slab, 2 runs (64 atoms): 13 to 207 s each on 16 vCPUs (AMD EPYC).", "PBEsol single point of a clean slab, with the search for lower states, in the DFT code (64 atoms): 151 s on 16 vCPUs (AMD EPYC).", "PBEsol states of a free atom in the DFT code (1 atoms): 13 s on 8 vCPUs (AMD EPYC).", "PBEsol points that settle a minimum, and its search for lower states, in the DFT code, 2 runs (65 atoms): 238 to 295 s each on 16 vCPUs (Intel Xeon).", "PBEsol points that settle a saddle, and its search for lower states, in the DFT code (65 atoms): 227 s on 16 vCPUs (AMD EPYC).", "RPBE relaxation of a bulk metal in the DFT code (2 atoms): 8 s on 8 vCPUs (AMD EPYC).", "RPBE relaxation of a clean slab, 2 runs (64 atoms): 14 to 187 s each on 16 vCPUs (AMD EPYC).", "RPBE single point of a clean slab, with the search for lower states, in the DFT code (64 atoms): 196 s on 16 vCPUs (AMD EPYC).", "RPBE states of a free atom in the DFT code (1 atoms): 14 s on 8 vCPUs (AMD EPYC).", "RPBE points that settle a minimum, and its search for lower states, in the DFT code, 2 runs (65 atoms): 285 to 305 s each on 16 vCPUs (Intel Xeon).", "RPBE points that settle a saddle, and its search for lower states, in the DFT code (65 atoms): 302 s on 16 vCPUs (AMD EPYC)."]}